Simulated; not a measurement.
{"formula": "TlBe2CrF8", "space_group": "R-3", "property": "magnetic ordering temperature, exchange couplings and magnons", "method": {"name": "r²SCAN+U (U = 1 eV on Cr) fit to collinear orders' energies, with a classical Monte Carlo", "program": "The DFT code and UppASD 6.0.2", "known_error": "On oxides and fluorides with a U it was mostly too low, and came within a quarter of the measured ordering temperature for 7 of 9 in our first test but only 1 of 11 in a second, where it gave 0.1 to 2 times the measured one, and it was far too high for a ferromagnetic iodide."}, "notes": ["These values belong to the calculated collinear order, which may well not be the real one, and another order would have others.", "The couplings are from the energies of collinear orders, with the relaxed crystal held. 6 runs were made, in cells of up to 24 atoms. The k-meshes have 36 to 49 points.", "The Curie–Weiss temperature is much rougher than an ordering temperature, and can have the wrong sign where couplings compete.", "A coupling's neighbours are the number of such pairs that an atom of its first site has, on average.", "With the same couplings, quantum spins S would have mean-field and Curie–Weiss temperatures (S + 1)/S times as large as these classical ones.", "With a U the couplings and magnons may still be too strong. Classical spins order too low, which can hide that in the temperature.", "The values leave out spin–orbit coupling.", "The remaining notes are on the crystal's structure and ground state.", "In our tests on five chlorides and bromides, the gap in r²SCAN with a U was up to 1.5 eV too narrow. We have tested no fluoride, whose gap may be several eV too narrow.", "r²SCAN+U can choose the wrong magnetic order, or give one to a crystal that really has none."], "caution": "Some of these results are doubtful; see the notes after them.", "values": {"curie_temperature_K": 0.75, "mean_field_temperature_K": 1.6, "curie_weiss_temperature_K": 1.6, "model_keeps_the_order": true, "magnon_bandwidth_meV": 0.4, "mean_spins_with_what_they_induce_μB": {"Cr": 3.0}, "chief_couplings": [{"pair": "Cr–Cr", "distance_Å": 4.78, "neighbours": 6, "J_meV": 0.07}, {"pair": "Cr–Cr", "distance_Å": 8.58, "neighbours": 6, "J_meV": 0.0}]}, "structure": {"cell": {"a": 4.775, "c": 24.363}, "sites": [["Tl", "3a", 0, 0, 0], ["Be", "6c", 0, 0, 0.2363], ["Cr", "3b", 0, 0, 0.5], ["F", "6c", 0, 0, 0.2975], ["F", "18f", 0.0101, 0.3788, 0.8797]], "relaxed_in": "r²SCAN+U (U = 1 eV on Cr)", "starting_structure": "a calculated one from the Alexandria database"}, "ground_state": {"method": "r²SCAN+U", "program": "dft", "energy_above_hull_meV_per_atom": 13, "magnetic_order": "ferromagnetic", "kind_of_order_is_decided_in_this_method": false}, "notes_on_the_results": {"notes": ["They are fitted to E = −Σ J e·e over pairs of unit vectors, so a positive J favours parallel spins. There are 2 couplings, out to 8.6 Å, which take in those of longer bonds. The fit has no separate term for one bond within that reach, at 8.27 Å, so its coupling is either missing or taken in by others. The fit misses the energies by 0.00 meV per spin, where those energies span 0.27 meV per spin.", "All of one atom's couplings add up to: Cr +0.40 meV.", "In the model this order is stable against every small turn, so no spiral, canting or other order lies lower.", "In one direction its order has next to no stiffness, since its layers or chains are hardly coupled or since couplings cancel, and a lone layer or chain of such spins never quite orders. So the Monte Carlo's figure is only an estimate: the temperature at which the order spreads across the finite sample that was simulated, or across one of its layers. Whether and where the real crystal orders would depend on its anisotropy and on quantum fluctuations, which are left out.", "The magnons are from linear spin-wave theory without anisotropy, and some spins twist almost freely, at least in one direction, so no stiffness is given for the long waves.", "The remaining notes are on the crystal's structure and ground state.", "The magnetic order is undecided, since the lowest states are too close to rank with confidence."]}, "run_times": {"this_property": ["r²SCAN+U single point, 6 runs (24 atoms, spin-polarised): from 9 s (49 k-points) to 40 s (40 k-points) on 16 vCPUs (Intel Xeon), summing to 90 s.", "UppASD, classical Heisenberg Monte Carlo temperature scan with the model's ground state and spin waves (1 spin and 6 couplings per cell, supercells of some thousands of spins): 46 s on 16 vCPUs (AMD EPYC).", "Together these used 36 vCPU-minutes."]}}